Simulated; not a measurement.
{"series": "on Ge(100)-(2×1), with one H on each dimer atom: MMe₃ binds at Ge–H and loses Me as CH₄", "what_changes": "the central atom M", "about": "These values are gathered from the members' own records, and the series may have further members that aren't given here. A pair of members is compared in the methods that have both. The methods disagree on it if two put it in opposite orders, each by more than any stated margin, and it's otherwise too close to tell if one is within that margin. Signs are counted likewise. A percentage is null where the mean size is within the margin. Agreement between methods doesn't show that they're right.", "quantities": [{"quantity": "the barrier from the lowest earlier minimum on the surface to the saddle, in eV", "methods_and_checks": ["Plane-wave PAW DFT on slabs in the DFT code, with no zero-point terms. A learned potential proposed the structures, r²SCAN+rVV10 converged them, and any other method is a single point on those. This sort of step hasn't been checked against measurements. Where 17 of our saddles' energies from the gas were set against experiments, mostly for small molecules on silicon and metals, r²SCAN+rVV10 was off by 0.38 eV on average (70% of their mean size), and too low in 16. On the same structures the error was 0.30 eV (55%) in rev-vdW-DF2, 0.28 eV (51%) in RPBE. RPBE has no dispersion term, so can put a state that dispersion binds, as it does a large adsorbed molecule, far too high. The methods' agreement is therefore also counted without it. A value “on a cluster” is a hybrid's on the slab, corrected to the named method on a cluster that is cut from it, and so isn't independent of that hybrid's."], "members": [{"member": "Al (monomer)", "r²SCAN+rVV10": 0.78, "CCSD(T) on a cluster": 1.08, "HSE06-D3(BJ)": 0.83, "rev-vdW-DF2": 0.74, "RPBE": 0.69, "ωB97M-V": 1.13}, {"member": "Ga", "r²SCAN+rVV10": 0.88, "CCSD(T) on a cluster": 1.14, "HSE06-D3(BJ)": 0.93, "rev-vdW-DF2": 0.81, "RPBE": 0.9, "ωB97M-V": 1.21}, {"member": "In", "r²SCAN+rVV10": 0.84, "CCSD(T) on a cluster": 1.11, "HSE06-D3(BJ)": 0.89, "rev-vdW-DF2": 0.78, "RPBE": 0.9, "ωB97M-V": 1.18}], "agreement": {"margin": 0.03, "all methods but CCSD(T) on a cluster and RPBE": {"on_each_member's_sign": {"agree": 3, "disagree": 0}, "on_each_pair's_order": {"agree": 2, "disagree": 0, "too_close_to_tell": 1}}, "all methods": {"on_each_member's_sign": {"agree": 3, "disagree": 0}, "on_each_pair's_order": {"agree": 1, "disagree": 0, "too_close_to_tell": 2}}, "HSE06-D3(BJ) against r²SCAN+rVV10": {"on_each_member's_sign": {"agree": 3, "disagree": 0}, "on_each_pair's_order": {"agree": 3, "disagree": 0}, "mean_difference": 0.05, "mean_absolute_difference_as_percent_of_the_mean_size": 6.0, "mean_absolute_difference_in_changes_between_members_as_percent_of_their_mean_size": 0.0}, "rev-vdW-DF2 against r²SCAN+rVV10": {"on_each_member's_sign": {"agree": 3, "disagree": 0}, "on_each_pair's_order": {"agree": 2, "disagree": 0, "too_close_to_tell": 1}, "mean_difference": -0.0567, "mean_absolute_difference_as_percent_of_the_mean_size": 6.8, "mean_absolute_difference_in_changes_between_members_as_percent_of_their_mean_size": 30.0}, "ωB97M-V against r²SCAN+rVV10": {"on_each_member's_sign": {"agree": 3, "disagree": 0}, "on_each_pair's_order": {"agree": 2, "disagree": 0, "too_close_to_tell": 1}, "mean_difference": 0.34, "mean_absolute_difference_as_percent_of_the_mean_size": 40.8, "mean_absolute_difference_in_changes_between_members_as_percent_of_their_mean_size": 20.0}, "CCSD(T) on a cluster against r²SCAN+rVV10": {"on_each_member's_sign": {"agree": 3, "disagree": 0}, "on_each_pair's_order": {"agree": 1, "disagree": 0, "too_close_to_tell": 2}, "mean_difference": 0.277, "mean_absolute_difference_as_percent_of_the_mean_size": 33.2, "mean_absolute_difference_in_changes_between_members_as_percent_of_their_mean_size": 40.0}, "RPBE against r²SCAN+rVV10": {"on_each_member's_sign": {"agree": 3, "disagree": 0}, "on_each_pair's_order": {"agree": 2, "disagree": 0, "too_close_to_tell": 1}, "mean_difference": -0.00333, "mean_absolute_difference_as_percent_of_the_mean_size": 6.8, "mean_absolute_difference_in_changes_between_members_as_percent_of_their_mean_size": 150.0}}}, {"quantity": "the largest rise on the whole way from the reactants to the products, any desorption included, in eV", "methods_and_checks": ["Plane-wave PAW DFT on slabs in the DFT code, with no zero-point terms. A learned potential proposed the structures, r²SCAN+rVV10 converged them, and any other method is a single point on those. This sort of step hasn't been checked against measurements. Where 17 of our saddles' energies from the gas were set against experiments, mostly for small molecules on silicon and metals, r²SCAN+rVV10 was off by 0.38 eV on average (70% of their mean size), and too low in 16. On the same structures the error was 0.30 eV (55%) in rev-vdW-DF2, 0.28 eV (51%) in RPBE. RPBE has no dispersion term, so can put a state that dispersion binds, as it does a large adsorbed molecule, far too high. The methods' agreement is therefore also counted without it. A value “on a cluster” is a hybrid's on the slab, corrected to the named method on a cluster that is cut from it, and so isn't independent of that hybrid's."], "members": [{"member": "Al (monomer)", "r²SCAN+rVV10": 0.78, "CCSD(T) on a cluster": 1.08, "HSE06-D3(BJ)": 0.83, "rev-vdW-DF2": 0.74, "RPBE": 0.99, "ωB97M-V": 1.13}, {"member": "Ga", "r²SCAN+rVV10": 0.88, "CCSD(T) on a cluster": 1.14, "HSE06-D3(BJ)": 0.93, "rev-vdW-DF2": 0.81, "RPBE": 1.26, "ωB97M-V": 1.21}, {"member": "In", "r²SCAN+rVV10": 0.84, "CCSD(T) on a cluster": 1.11, "HSE06-D3(BJ)": 0.89, "rev-vdW-DF2": 0.78, "RPBE": 1.26, "ωB97M-V": 1.18}], "agreement": {"margin": 0.03, "all methods but CCSD(T) on a cluster and RPBE": {"on_each_member's_sign": {"agree": 3, "disagree": 0}, "on_each_pair's_order": {"agree": 2, "disagree": 0, "too_close_to_tell": 1}}, "all methods": {"on_each_member's_sign": {"agree": 3, "disagree": 0}, "on_each_pair's_order": {"agree": 1, "disagree": 0, "too_close_to_tell": 2}}, "HSE06-D3(BJ) against r²SCAN+rVV10": {"on_each_member's_sign": {"agree": 3, "disagree": 0}, "on_each_pair's_order": {"agree": 3, "disagree": 0}, "mean_difference": 0.05, "mean_absolute_difference_as_percent_of_the_mean_size": 6.0, "mean_absolute_difference_in_changes_between_members_as_percent_of_their_mean_size": 0.0}, "rev-vdW-DF2 against r²SCAN+rVV10": {"on_each_member's_sign": {"agree": 3, "disagree": 0}, "on_each_pair's_order": {"agree": 2, "disagree": 0, "too_close_to_tell": 1}, "mean_difference": -0.0567, "mean_absolute_difference_as_percent_of_the_mean_size": 6.8, "mean_absolute_difference_in_changes_between_members_as_percent_of_their_mean_size": 30.0}, "ωB97M-V against r²SCAN+rVV10": {"on_each_member's_sign": {"agree": 3, "disagree": 0}, "on_each_pair's_order": {"agree": 2, "disagree": 0, "too_close_to_tell": 1}, "mean_difference": 0.34, "mean_absolute_difference_as_percent_of_the_mean_size": 40.8, "mean_absolute_difference_in_changes_between_members_as_percent_of_their_mean_size": 20.0}, "CCSD(T) on a cluster against r²SCAN+rVV10": {"on_each_member's_sign": {"agree": 3, "disagree": 0}, "on_each_pair's_order": {"agree": 1, "disagree": 0, "too_close_to_tell": 2}, "mean_difference": 0.277, "mean_absolute_difference_as_percent_of_the_mean_size": 33.2, "mean_absolute_difference_in_changes_between_members_as_percent_of_their_mean_size": 40.0}, "RPBE against r²SCAN+rVV10": {"on_each_member's_sign": {"agree": 3, "disagree": 0}, "on_each_pair's_order": {"agree": 2, "disagree": 0, "too_close_to_tell": 1}, "mean_difference": 0.337, "mean_absolute_difference_as_percent_of_the_mean_size": 40.4, "mean_absolute_difference_in_changes_between_members_as_percent_of_their_mean_size": 210.0}}}, {"quantity": "the saddle's energy from the gas, in eV", "methods_and_checks": ["Plane-wave PAW DFT on slabs in the DFT code, with no zero-point terms. A learned potential proposed the structures, r²SCAN+rVV10 converged them, and any other method is a single point on those. This sort of step hasn't been checked against measurements. Where 17 of our saddles' energies from the gas were set against experiments, mostly for small molecules on silicon and metals, r²SCAN+rVV10 was off by 0.38 eV on average (70% of their mean size), and too low in 16. On the same structures the error was 0.30 eV (55%) in rev-vdW-DF2, 0.28 eV (51%) in RPBE. RPBE has no dispersion term, so can put a state that dispersion binds, as it does a large adsorbed molecule, far too high. The methods' agreement is therefore also counted without it. A value “on a cluster” is a hybrid's on the slab, corrected to the named method on a cluster that is cut from it, and so isn't independent of that hybrid's."], "members": [{"member": "Al (monomer)", "r²SCAN+rVV10": 0.2, "CCSD(T) on a cluster": 0.46, "HSE06-D3(BJ)": 0.12, "rev-vdW-DF2": 0.22, "RPBE": 0.99, "ωB97M-V": 0.5}, {"member": "Ga", "r²SCAN+rVV10": 0.35, "CCSD(T) on a cluster": 0.56, "HSE06-D3(BJ)": 0.29, "rev-vdW-DF2": 0.37, "RPBE": 1.26, "ωB97M-V": 0.65}, {"member": "In", "r²SCAN+rVV10": 0.27, "CCSD(T) on a cluster": 0.49, "HSE06-D3(BJ)": 0.21, "rev-vdW-DF2": 0.31, "RPBE": 1.26, "ωB97M-V": 0.57}], "agreement": {"margin": 0.03, "all methods but CCSD(T) on a cluster and RPBE": {"on_each_member's_sign": {"agree": 3, "disagree": 0}, "on_each_pair's_order": {"agree": 3, "disagree": 0}}, "all methods": {"on_each_member's_sign": {"agree": 3, "disagree": 0}, "on_each_pair's_order": {"agree": 1, "disagree": 0, "too_close_to_tell": 2}}, "HSE06-D3(BJ) against r²SCAN+rVV10": {"on_each_member's_sign": {"agree": 3, "disagree": 0}, "on_each_pair's_order": {"agree": 3, "disagree": 0}, "mean_difference": -0.0667, "mean_absolute_difference_as_percent_of_the_mean_size": 24.4, "mean_absolute_difference_in_changes_between_members_as_percent_of_their_mean_size": 13.3}, "rev-vdW-DF2 against r²SCAN+rVV10": {"on_each_member's_sign": {"agree": 3, "disagree": 0}, "on_each_pair's_order": {"agree": 3, "disagree": 0}, "mean_difference": 0.0267, "mean_absolute_difference_as_percent_of_the_mean_size": 9.8, "mean_absolute_difference_in_changes_between_members_as_percent_of_their_mean_size": 13.3}, "ωB97M-V against r²SCAN+rVV10": {"on_each_member's_sign": {"agree": 3, "disagree": 0}, "on_each_pair's_order": {"agree": 3, "disagree": 0}, "mean_difference": 0.3, "mean_absolute_difference_as_percent_of_the_mean_size": 109.8, "mean_absolute_difference_in_changes_between_members_as_percent_of_their_mean_size": 0.0}, "CCSD(T) on a cluster against r²SCAN+rVV10": {"on_each_member's_sign": {"agree": 3, "disagree": 0}, "on_each_pair's_order": {"agree": 2, "disagree": 0, "too_close_to_tell": 1}, "mean_difference": 0.23, "mean_absolute_difference_as_percent_of_the_mean_size": 84.1, "mean_absolute_difference_in_changes_between_members_as_percent_of_their_mean_size": 33.3}, "RPBE against r²SCAN+rVV10": {"on_each_member's_sign": {"agree": 3, "disagree": 0}, "on_each_pair's_order": {"agree": 2, "disagree": 0, "too_close_to_tell": 1}, "mean_difference": 0.897, "mean_absolute_difference_as_percent_of_the_mean_size": 328.0, "mean_absolute_difference_in_changes_between_members_as_percent_of_their_mean_size": 133.3}}}, {"quantity": "the adsorption energy, in eV", "methods_and_checks": ["Plane-wave PAW DFT on slabs in the DFT code, with no zero-point terms. A learned potential proposed the structures, r²SCAN+rVV10 converged them, and any other method is a single point on those. This sort of step hasn't been checked against measurements. Where 17 of our saddles' energies from the gas were set against experiments, mostly for small molecules on silicon and metals, r²SCAN+rVV10 was off by 0.38 eV on average (70% of their mean size), and too low in 16. On the same structures the error was 0.30 eV (55%) in rev-vdW-DF2, 0.28 eV (51%) in RPBE. RPBE has no dispersion term, so can put a state that dispersion binds, as it does a large adsorbed molecule, far too high. The methods' agreement is therefore also counted without it. A value “on a cluster” is a hybrid's on the slab, corrected to the named method on a cluster that is cut from it, and so isn't independent of that hybrid's."], "members": [{"member": "Al (monomer)", "r²SCAN+rVV10": -0.58, "CCSD(T) on a cluster": -0.63, "HSE06-D3(BJ)": -0.71, "rev-vdW-DF2": -0.51, "RPBE": 0.29, "ωB97M-V": -0.63}, {"member": "Ga", "r²SCAN+rVV10": -0.52, "CCSD(T) on a cluster": -0.58, "HSE06-D3(BJ)": -0.64, "rev-vdW-DF2": -0.44, "RPBE": 0.37, "ωB97M-V": -0.56}, {"member": "In", "r²SCAN+rVV10": -0.56, "CCSD(T) on a cluster": -0.62, "HSE06-D3(BJ)": -0.69, "rev-vdW-DF2": -0.47, "RPBE": 0.36, "ωB97M-V": -0.6}], "agreement": {"margin": 0.03, "all methods but CCSD(T) on a cluster and RPBE": {"on_each_member's_sign": {"agree": 3, "disagree": 0}, "on_each_pair's_order": {"agree": 1, "disagree": 0, "too_close_to_tell": 2}}, "all methods": {"on_each_member's_sign": {"agree": 0, "disagree": 3}, "on_each_pair's_order": {"agree": 1, "disagree": 0, "too_close_to_tell": 2}}, "HSE06-D3(BJ) against r²SCAN+rVV10": {"on_each_member's_sign": {"agree": 3, "disagree": 0}, "on_each_pair's_order": {"agree": 2, "disagree": 0, "too_close_to_tell": 1}, "mean_difference": -0.127, "mean_absolute_difference_as_percent_of_the_mean_size": 22.9, "mean_absolute_difference_in_changes_between_members_as_percent_of_their_mean_size": 16.7}, "rev-vdW-DF2 against r²SCAN+rVV10": {"on_each_member's_sign": {"agree": 3, "disagree": 0}, "on_each_pair's_order": {"agree": 1, "disagree": 0, "too_close_to_tell": 2}, "mean_difference": 0.08, "mean_absolute_difference_as_percent_of_the_mean_size": 14.5, "mean_absolute_difference_in_changes_between_members_as_percent_of_their_mean_size": 33.3}, "ωB97M-V against r²SCAN+rVV10": {"on_each_member's_sign": {"agree": 3, "disagree": 0}, "on_each_pair's_order": {"agree": 2, "disagree": 0, "too_close_to_tell": 1}, "mean_difference": -0.0433, "mean_absolute_difference_as_percent_of_the_mean_size": 7.8, "mean_absolute_difference_in_changes_between_members_as_percent_of_their_mean_size": 16.7}, "CCSD(T) on a cluster against r²SCAN+rVV10": {"on_each_member's_sign": {"agree": 3, "disagree": 0}, "on_each_pair's_order": {"agree": 2, "disagree": 0, "too_close_to_tell": 1}, "mean_difference": -0.0567, "mean_absolute_difference_as_percent_of_the_mean_size": 10.2, "mean_absolute_difference_in_changes_between_members_as_percent_of_their_mean_size": 16.7}, "RPBE against r²SCAN+rVV10": {"on_each_member's_sign": {"agree": 0, "disagree": 3}, "on_each_pair's_order": {"agree": 1, "disagree": 0, "too_close_to_tell": 2}, "mean_difference": 0.893, "mean_absolute_difference_as_percent_of_the_mean_size": 161.4, "mean_absolute_difference_in_changes_between_members_as_percent_of_their_mean_size": 83.3}}}, {"quantity": "the reaction energy, in eV", "methods_and_checks": ["Plane-wave PAW DFT on slabs in the DFT code, with no zero-point terms. A learned potential proposed the structures, r²SCAN+rVV10 converged them, and any other method is a single point on those. This sort of step hasn't been checked against measurements. Where 17 of our saddles' energies from the gas were set against experiments, mostly for small molecules on silicon and metals, r²SCAN+rVV10 was off by 0.38 eV on average (70% of their mean size), and too low in 16. On the same structures the error was 0.30 eV (55%) in rev-vdW-DF2, 0.28 eV (51%) in RPBE. RPBE has no dispersion term, so can put a state that dispersion binds, as it does a large adsorbed molecule, far too high. The methods' agreement is therefore also counted without it. A value “on a cluster” is a hybrid's on the slab, corrected to the named method on a cluster that is cut from it, and so isn't independent of that hybrid's."], "members": [{"member": "Al (monomer)", "r²SCAN+rVV10": -0.94, "CCSD(T) on a cluster": -0.97, "HSE06-D3(BJ)": -1.09, "rev-vdW-DF2": -0.97, "RPBE": -0.67, "ωB97M-V": -0.88}, {"member": "Ga", "r²SCAN+rVV10": -1.13, "CCSD(T) on a cluster": -1.13, "HSE06-D3(BJ)": -1.27, "rev-vdW-DF2": -1.15, "RPBE": -0.72, "ωB97M-V": -1.07}, {"member": "In", "r²SCAN+rVV10": -1.49, "CCSD(T) on a cluster": -1.47, "HSE06-D3(BJ)": -1.64, "rev-vdW-DF2": -1.48, "RPBE": -0.97, "ωB97M-V": -1.41}], "agreement": {"margin": 0.03, "all methods but CCSD(T) on a cluster and RPBE": {"on_each_member's_sign": {"agree": 3, "disagree": 0}, "on_each_pair's_order": {"agree": 3, "disagree": 0}}, "all methods": {"on_each_member's_sign": {"agree": 3, "disagree": 0}, "on_each_pair's_order": {"agree": 3, "disagree": 0}}, "HSE06-D3(BJ) against r²SCAN+rVV10": {"on_each_member's_sign": {"agree": 3, "disagree": 0}, "on_each_pair's_order": {"agree": 3, "disagree": 0}, "mean_difference": -0.147, "mean_absolute_difference_as_percent_of_the_mean_size": 12.4, "mean_absolute_difference_in_changes_between_members_as_percent_of_their_mean_size": 1.8}, "rev-vdW-DF2 against r²SCAN+rVV10": {"on_each_member's_sign": {"agree": 3, "disagree": 0}, "on_each_pair's_order": {"agree": 3, "disagree": 0}, "mean_difference": -0.0133, "mean_absolute_difference_as_percent_of_the_mean_size": 1.7, "mean_absolute_difference_in_changes_between_members_as_percent_of_their_mean_size": 7.3}, "ωB97M-V against r²SCAN+rVV10": {"on_each_member's_sign": {"agree": 3, "disagree": 0}, "on_each_pair's_order": {"agree": 3, "disagree": 0}, "mean_difference": 0.0667, "mean_absolute_difference_as_percent_of_the_mean_size": 5.6, "mean_absolute_difference_in_changes_between_members_as_percent_of_their_mean_size": 3.6}, "CCSD(T) on a cluster against r²SCAN+rVV10": {"on_each_member's_sign": {"agree": 3, "disagree": 0}, "on_each_pair's_order": {"agree": 3, "disagree": 0}, "mean_difference": -0.00333, "mean_absolute_difference_as_percent_of_the_mean_size": 1.4, "mean_absolute_difference_in_changes_between_members_as_percent_of_their_mean_size": 9.1}, "RPBE against r²SCAN+rVV10": {"on_each_member's_sign": {"agree": 3, "disagree": 0}, "on_each_pair's_order": {"agree": 3, "disagree": 0}, "mean_difference": 0.4, "mean_absolute_difference_as_percent_of_the_mean_size": 33.7, "mean_absolute_difference_in_changes_between_members_as_percent_of_their_mean_size": 45.5}}}]}